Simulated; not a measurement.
{"step": "CH3CH(CH3)OH* → CH3CH(CH2)OH* + H*", "covered_by": "acac*, 4 in the cell, or 2.5 a nm²", "abbreviations": {"acac": "acetylacetonate, C5H7O2"}, "face": "Ru(0001)", "about": "Part of a network of reactions for the thermal atomic layer deposition of Ru on itself. The slab was cut from the crystal at rev-vdW-DF2's lattice (a = 2.711, c = 4.276 Å), and is 6.4 Å thick, with its lowest 50% of atoms held. In rev-vdW-DF2's tests of this slab with Cl, CO and an adatom, a finer k-mesh than the energies' moved an energy of adsorption by up to 0.01 eV (0.5%), a wider cell (where the site was the same) by 0.01 eV (0.6%), and more held layers by 0.07 eV (3.3%), where the percentages are of those energies' mean size.", "method": "Plane-wave PAW DFT in our DFT code. rev-vdW-DF2 made the structures and vibrations, from starts that learned potentials proposed, and r²SCAN+rVV10, optB88-vdW and RPBE are single points on those structures. optB88-vdW is close kin to rev-vdW-DF2, so their agreement shows little. RPBE has no dispersion, so it binds large fragments too weakly, to the slab and to each other. A star marks what is adsorbed. Energies are electronic, with no zero-point energy unless they say so. PET-MAD ran with D3 dispersion. The slab is Ru100, with its lowest 50 atoms held, in a cell of 1.59 nm² by 25 Å, with a dipole correction. Its k-mesh is 2×2 shifted for structures and 3×3 shifted for energies, which are extrapolated from a Gaussian smearing of 0.2 eV. Each energy had a search for lower electronic states. rev-vdW-DF2's also tested for a magnet, and the other methods have spin only where it found one. In a bond or a structure the slab's atoms are marked (s) and the layer's (l), and z is from the slab's highest atom under the layer alone. Atoms count as bonded within 1.22 times the sum of their covalent radii plus 0.1 Å, and hollows of different stacking aren't told apart. Wavenumbers are with the slab held still, so by the reduced mass the stretch of a bond to one of its atoms is too low, by up to about half where that atom is much the lighter. The layer is held still too, so the stretch of a heavy atom's bond to one of its light atoms can be several times too low. The layer's copies are spectators, and whatever the equation names is added to them. Every structure has that same count, which stay whole on the slab but are arranged anew, and its energy is taken against the layer alone, as its own search arranged it, which needn't be the lowest way. What is added can squeeze the spectators into the rest of a small cell, which can cost more than on a wide face at this coverage. Only a metal atom that is added, bare or in a complex, may bond to spectators, and not if one of its ligands is their like. Any other bond to one counts as another species, and so as another step. Whether such a layer would form, or last at a process's temperature, isn't tested here. Each reactant and product is at its lowest found, in a cell of its own with the whole layer.", "the_layer_alone_in_rev-vdW-DF2": {"copies_by_their_bonds": {"C to 1 Ru (×2); O to 1 Ru (×2)": 2, "C to 1 Ru (×3); O to 1 Ru; O to 2 Ru": 1, "C to 1 Ru; H to 1 Ru (×2); O to 1 Ru (×2)": 1}}, "search": "The learned potential PET-MAD began 18 scans and 40 guesses with the bonds half made, tried tops in 64 further arrangements of the spectators, and refined the lowest. DFT tried 3 of its lowest paths, and a lower one may exist. Moves between sites, of the spectators too, are taken to be faster than the step.", "known_errors": ["Against 15 barriers of small molecules on Ru, Rh, Ir and NiAl, derived from measurements (three are those of functionals that match molecular beams, one of them RPBE), the mean absolute error was 0.41 eV (46% of the mean size) in rev-vdW-DF2, 0.50 (55%) in r²SCAN+rVV10, 0.35 (39%) in optB88-vdW and 0.16 (18%) in RPBE. On average rev-vdW-DF2 put the 7 from the gas 0.56 eV (77%) too low, the 5 splittings on the surface 0.29 eV (31%) too low and the 3 recombinations 0.28 eV (22%) too high. In rev-vdW-DF2, 29 differences between them of over 0.2 eV (0.87 on average) were 58% off, and 86% had the right sign. So rev-vdW-DF2 missed our pass mark (0.2 eV and 25%, with differences under 50% off and 85% right in sign). RPBE met it. Trends between faces are barely tested. No measured case had a halogen, a precursor or a large ligand, or was on Mo or a silicide.", "That check is of clean faces. Among spectators only two values were checked, water's binding among O on Ru and CO's barrier to burning among O on Rh (with 0.44 of a layer, against the measured 0.5), and the mean absolute error was 0.18 eV (20% of the mean size) in rev-vdW-DF2, 0.33 (37%) in r²SCAN+rVV10, 0.18 (21%) in optB88-vdW and 0.27 (30%) in RPBE. These are too few for a pass.", "A lower arrangement may exist. A fragment that is no step's reactant has seldom had such a start.", "Of 161 random states and tops on covered faces, a search twice as long from another seed found one lower by over 0.1 eV for 29 (18%), by 1.12 eV at most, and only a higher one for 25. It found one for 1 of the 2 that had none.", "In 14 random cases with no spin in the narrower cells, VASP's r²SCAN+rVV10 gave the saddles' heights over their two ends within 0.008 eV of this program's on average (1.0% of their mean size), and 0.04 eV at worst."], "outcome": "The top is a saddle that was converged on DFT's forces, with a negative curvature along its mode. DFT relaxations from its two sides gave the structures before and after it. Those could stop at 0.05 eV/Å, so either may be a shelf and no true minimum.", "top_above_the_reactants_eV": {"covered": {"rev-vdW-DF2": 0.94, "r²SCAN+rVV10": 0.8, "optB88-vdW": 0.98, "RPBE": 1.03, "range": "0.23 eV, 25% of their mean size (0.18 eV without RPBE)"}, "clean": {"rev-vdW-DF2": 0.6, "r²SCAN+rVV10": 0.57, "optB88-vdW": 0.71, "RPBE": 0.86}}, "top_above_the_free_molecule_eV": {"covered": {"rev-vdW-DF2": 0.06, "r²SCAN+rVV10": -0.08, "optB88-vdW": -0.14, "RPBE": 1.23, "range": "1.37 eV, 363% of their mean size (0.20 eV without RPBE)", "signs": "differ"}, "clean": {"rev-vdW-DF2": -0.31, "r²SCAN+rVV10": -0.54, "optB88-vdW": -0.25, "RPBE": 0.84}}, "rise_of_the_top_from_the_clean_face_eV": {"rev-vdW-DF2": 0.38, "r²SCAN+rVV10": 0.46, "optB88-vdW": 0.12, "RPBE": 0.39, "range": "0.34 eV, 101% of their mean size (0.34 eV without RPBE)", "signs": "agree"}, "rates": {"about": "By transition-state theory, at kT/h over the highest in free energy of the top and the two sides, with no tunnelling, diffusion or count of equivalent paths. Where two fragments meet, a constant is per site, and is to be multiplied by both coverages. The adsorbate's atoms vibrate harmonically on a rigid slab, with imaginary modes and those under 50 cm⁻¹ raised to that, which understates the entropy of what is loosely bound. They leave out the layer's own vibrations and the entropy of its arrangements. The products apart have no energy here, so no rise to them is counted.", "°C": [200, 300, 400], "forward": {"rev-vdW-DF2_zero_point_change_to_the_top_eV": -0.16, "rev-vdW-DF2_prefactor_over_the_top_at_300_°C_per_s": "1.9e+12", "log10_rate_constant_per_s": {"rev-vdW-DF2": [4.0, 5.5, 6.5], "r²SCAN+rVV10": [5.4, 6.7, 7.6], "optB88-vdW": [3.4, 5.0, 6.2], "RPBE": [3.0, 4.7, 5.8], "range": [2.4, 2.0, 1.8], "range_without_RPBE": [2.0, 1.7, 1.4]}}, "from_the_gas": {"about": "Of an ideal gas that is trapped at every collision, and then either leaves or takes this step, on 15 sites a nm². It assumes a free way to where the path begins, which may be a ready hole in the layer, so the real chance may be orders of magnitude lower.", "collisions_per_site_and_s_at_10_Pa": [10000.0, 9500.0, 8700.0], "log10_chance_per_collision_if_the_way_in_is_free": {"rev-vdW-DF2": [-5.2, -5.2, -5.1], "r²SCAN+rVV10": [-3.7, -3.9, -4.0], "optB88-vdW": [-3.0, -3.4, -3.6], "RPBE": [-17.6, -15.4, -13.9], "range": [14.6, 12.0, 10.3], "range_without_RPBE": [2.2, 1.8, 1.5]}}}, "in_rev-vdW-DF2": {"apart": {"CH3CH(CH3)OH*": "O to 1 Ru", "H*": "H to 3 Ru"}, "along_the_path": {"before": {"eV_against_the_top_on_the_structures_mesh": -0.73, "parting_C7–H9_Å": 1.11, "bonded": "O to 1 Ru"}, "top": {"eV_against_the_top_on_the_structures_mesh": 0.0, "parting_C7–H9_Å": 1.55, "bonded": "C to 1 Ru; H to 2 Ru; O to 1 Ru"}, "after": {"eV_against_the_top_on_the_structures_mesh": -0.51, "parting_C7–H9_Å": 2.27, "bonded": "C to 1 Ru; H to 3 Ru; O to 1 Ru"}}, "at_the_top": {"bonds_to_the_slab_Å": {"C7–Ru(s)": [2.33], "H9–Ru(s)": [1.73, 1.95], "O11–Ru(s)": [2.2]}, "own_bonds_Å": {"C1–C5": 1.52, "C5–C7": 1.51, "C5–O11": 1.46}, "bader_charge_e": -0.14, "bader_charges_e": {"C1": 0.02, "C5": 0.45, "C7": -0.17, "O11": -1.06}, "work_function_eV": {"the_layer_alone": 3.63, "with_it": 3.25}, "wavenumbers_cm-1": "795i 90 121 175 203 233 245 273 313 458 485 543 729 801 881 913 943 1031 1077 1096 1158 1276 1296 1344 1369 1396 1433 1437 1566 2920 2931 2943 2997 3016 3051 3081", "to_the_nearest_spectators_Å": ["H12–O(l) 1.70", "H8–H(l) 1.98", "H10–O(l) 2.14"], "structure_Å": "C1 0.00 0.00 4.20; H2 -0.81 0.65 4.56; H3 -0.06 -0.97 4.71; H4 0.96 0.46 4.45; C5 -0.11 -0.19 2.69; H6 0.73 -0.81 2.33; C7 -1.41 -0.82 2.26; H8 -2.24 -0.41 2.85; H9 -2.08 0.01 1.13; H10 -1.41 -1.91 2.40; O11 0.01 1.13 2.07; H12 0.96 1.42 2.19; Ru(s) -1.58 -1.16 -0.05; Ru(s) -2.98 1.18 -0.14; Ru(s) -0.23 1.17 -0.12; O(l) 2.64 1.34 1.92; H(l) -4.07 0.34 3.00; O(l) -0.06 -3.50 1.94"}}, "notes": ["Some of the clean face's values are from a cell of another width.", "In RPBE the reactant lies above the free molecule at this structure, so barriers and rates from that state mean little there."], "doubts": ["The barrier to getting through the layer from the gas has no estimate here, and may be what limits this step."], "run_times": ["a search for a fragment's layers with the learned potential PET-MAD (226 atoms): 8,138 s on 16 vCPUs (AMD EPYC).", "anneals by molecular dynamics, and relaxations with a learned potential, and not DFT (156 atoms): 108 s on one shared H100.", "relaxations with a learned potential, and not DFT (156 atoms): 3 s on one shared H100.", "rev-vdW-DF2 relaxation of a slab in our DFT code, 4 runs (156 atoms): 301 to 1,219 s each on 16 vCPUs (AMD EPYC).", "a run of our DFT code that needed more memory (156 atoms): 382 s on 16 vCPUs (AMD EPYC).", "rev-vdW-DF2 single point on a slab in our DFT code, with a search for lower electronic states (156 atoms): 546 s on 32 vCPUs (AMD EPYC).", "a search for a fragment's poses with the learned potential PET-MAD (112 atoms): 652 s on 16 vCPUs (Intel Xeon).", "a search for a step's saddles with the learned potential PET-MAD, 2 runs (112 to 168 atoms): 778 to 1,380 s each on 16 vCPUs (AMD EPYC, Intel Xeon).", "a search for a fragment's poses among spectators with the learned potential PET-MAD (168 atoms): 937 s on 16 vCPUs (Intel Xeon).", "rev-vdW-DF2 search for a saddle and its ends in our DFT code, with the learned potential PET-MAD choosing the steps (168 atoms): 3,442 s on 16 vCPUs (Intel Xeon).", "rev-vdW-DF2 single point on a slab in our DFT code, with a search for lower electronic states, 3 runs (156 to 168 atoms): 96 to 1,256 s each on 16 vCPUs (AMD EPYC, Intel Xeon).", "r²SCAN+rVV10 single point on a slab in our DFT code, with a search for lower electronic states, 2 runs (156 to 168 atoms): 575 to 893 s each on 16 vCPUs (AMD EPYC, Intel Xeon).", "optB88-vdW single point on a slab in our DFT code, with a search for lower electronic states, 2 runs (156 to 168 atoms): 174 to 196 s each on 16 vCPUs (AMD EPYC, Intel Xeon).", "RPBE single point on a slab in our DFT code, with a search for lower electronic states, 2 runs (156 to 168 atoms): 143 to 215 s each on 16 vCPUs (AMD EPYC, Intel Xeon).", "rev-vdW-DF2 force constants of an adsorbate by finite differences in our DFT code, 2 runs (168 atoms): 1,867 to 2,650 s each on 16 vCPUs (AMD EPYC, Intel Xeon)."]}